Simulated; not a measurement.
{"formula": "LaMg3As3", "space_group": "P6_3/mmc", "property": "band gap", "method": {"name": "HSE06, without phonons or spin–orbit coupling, but for the values that name the coupling", "program": "dft", "known_error": "In our tests on 150 semiconductors to which it gave 1 to 4 eV, HSE06 missed the measured gap by 0.3 eV on average, and was up to about 1 eV too narrow in ionic ones."}, "notes": ["In our tests on 16 gaps under 4 eV, HSE06 with the coupling was 0.2 eV narrower than measured on average, and it can be 1 eV narrower in an ionic crystal."], "values": {"band_gap_eV": 1.3, "gap_type": "indirect", "valence_top_at": "Γ", "conduction_bottom_at": "M", "least_direct_gap_eV": 1.85, "least_direct_gap_at": "M", "band_gap_with_spin_orbit_eV": 1.21}, "structure": {"cell": {"a": 4.36, "c": 21.48}, "sites": [["La", "2a", 0, 0, 0], ["Mg", "2c", "1/3", "2/3", 0.25], ["Mg", "4f", "1/3", "2/3", 0.6314], ["As", "2d", "1/3", "2/3", 0.75], ["As", "4f", "1/3", "2/3", 0.083]], "relaxed_in": "r²SCAN+rVV10", "starting_structure": "a calculated one, made by putting other elements into a structure from the Materials Project or the Crystallography Open Database and relaxing it with the learned potential PET-OMat"}, "ground_state": {"method": "r²SCAN+rVV10", "program": "dft", "energy_above_hull_meV_per_atom": 19, "band_gap_eV": 1.06, "magnetic_order": "none"}, "notes_on_the_results": {"notes": ["The gap with spin–orbit coupling is HSE06's, less the 0.09 eV that the coupling takes from the gap in r²SCAN on this structure."]}, "run_times": {"this_property": ["HSE06 single point (14 atoms, 72 k-points): 37 s on 16 vCPUs (AMD EPYC).", "r²SCAN single point, 2 runs (14 atoms): 10 s (54 k-points) and 17 s (162 k-points) on 4 vCPUs (AMD EPYC).", "r²SCAN single point with band energies, 2 runs (14 atoms, 54 k-points): 12 s (bands at 8 k-points) and 20 s (bands at 33 k-points) on 4 vCPUs (AMD EPYC).", "r²SCAN+SOC single point with band energies (14 atoms, 54 k-points, with a search for the band edges over many further k-points): 21 s on 16 vCPUs (AMD EPYC).", "Together these used 19 vCPU-minutes.", "Of these, the runs added for a study of the band edges with spin–orbit coupling (methods run: r²SCAN, r²SCAN+SOC) used 9.5 vCPU-minutes.", "A calculation may also rest on runs that weren't added for it."]}}